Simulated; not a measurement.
{"formula": "TbPdSn", "space_group": "Pnma", "property": "phonon-limited electrical resistivity", "method": {"name": "Harmonic phonons and their coupling to the electrons by linear response in r²SCAN, without spin–orbit coupling, and then the Boltzmann equation, whose result our own script scales to the converged plasma energy", "program": "our DFT code", "known_error": "In our tests it gave 0.35 to 1.6 times the measured resistivities of 37 compounds, and typically 0.85 times, but no crystal in those tests has 4f moments."}, "notes": ["The mesh of phonons stands for a supercell 12 Å wide. The electrons' smearing of 0.4 eV, with which the phonons were calculated, can hide a weak charge-density wave. For the sums over the Fermi surface, the phonons and their coupling were interpolated onto a much denser mesh.", "The resistivity that is given without an axis is the inverse of the conductivity's mean over directions, the mean free path is a mean too, and the plasma energy a root mean square.", "The mean free path isn't scaled to the converged plasma energy, and its convergence with the mesh for the Fermi surface wasn't checked. With an eighth of the points on the mesh for the Fermi surface, the resistivity comes out within 1%, and the wire's differs by under 1%. The full mesh's density of states is within 3% of the converged one. The phonons' own mesh wasn't refined. At q = (0, 0, 0.5), q = (0, 0.5, 0.5), q = (0.5, 0, 0.5) and q = (0.5, 0.5, 0.5) in the reciprocal axes of the cell that is given, where a distortion would double the primitive cell, the phonons are merely interpolated, so an instability there could be missed.", "The 4f moments of Tb, which would scatter the carriers too, are left out.", "In our tests on 20 superconductors, λ in r²SCAN was typically 1.5 times the value inferred from experiment.", "The remaining notes are on the crystal's structure and ground state.", "A real form can lie above another if it is made at high pressure or temperature. DFT can also misrank two forms, as r²SCAN puts rutile above anatase, and hcp Co above bcc.", "Tb is calculated as trivalent, with its 4f electrons held in the core, so their moment and levels are left out. Its PAW file is pslibrary's, regenerated with an added f projector that was set by agreement with VASP.", "The ground state's values with spin–orbit coupling are our DFT code's without it, plus the changes that VASP finds in r²SCAN, since our DFT code can't add it with our PAW files that hold 4f electrons in the core."], "values": {"resistivity_300K_microohm_cm": 41, "resistivity_by_axis_300K_microohm_cm": {"a": 50, "b": 31, "c": 46}, "resistivity_rise_300K_percent_per_K": 0.34, "resistivity_77K_microohm_cm": 8.6, "resistivity_of_8nm_wire_along_best_of_three_axes_300K_microohm_cm": 46, "current_weighted_mean_free_path_300K_nm": 5.4, "drude_lifetime_300K_fs": 8.6, "electronic_thermal_conductivity_by_wiedemann_franz_300K_W_per_m_K": 18, "plasma_energy_eV": 3.8, "plasma_energy_by_axis_eV": {"a": 3.5, "b": 4.2, "c": 3.5}, "root_mean_square_fermi_speed_1e6_m_per_s": 0.52, "states_of_both_spins_at_fermi_level_per_eV_per_atom": 0.44, "electron_phonon_coupling_lambda": 0.47, "transport_electron_phonon_coupling": 0.49, "phonon_energy_below_which_half_of_the_transport_coupling_lies_meV": 9.4, "phonon_energy_below_which_half_of_the_resistivity_at_77K_lies_meV": 9.0}, "structure": {"cell": {"a": 7.237, "b": 4.624, "c": 7.926}, "sites": [["Tb", "4c", 0.0097, 0.25, 0.2069], ["Pd", "4c", 0.2975, 0.25, 0.9166], ["Sn", "4c", 0.195, 0.25, 0.588]], "relaxed_in": "r²SCAN", "starting_structure": "a calculated one from the Materials Project"}, "ground_state": {"method": "r²SCAN", "program": "our DFT code", "energy_above_hull_meV_per_atom": 7, "magnetic_order_without_4f_moments": "none"}, "notes_on_the_results": {"notes": ["In μΩ cm, the resistivity is 1207 times the transport coupling, λ_tr, over the square of the plasma energy in eV, times 0.99 for how fully 300 K excites the phonons, and times 0.99 for the rest: the current favours the states that scatter least, and the bands change within kT of the Fermi level. The rise with temperature and the value at 77 K are by Ziman's formula, which at 77 K lay 10 to 80% above the full Boltzmann equation in our tests.", "The wire is a square one along b, the best of three directions at right angles, whose walls scatter every electron diffusely. Wires in other directions may differ: in our two tests on cubic metals, they gave up to 7% more in NiAl, and about twice as much in ReO₃.", "The remaining notes are on the crystal's structure and ground state.", "The crystal lies 7 meV per atom above another structure of this formula, one built by analogy with a form of TbPtSn, in space group P-62m."]}, "run_times": {"this_property": ["Our DFT code, r²SCAN single point, 2 runs (12 atoms): 14 s (54 k-points) and 48 s (320 k-points) on 4 vCPUs (Intel Xeon).", "Our DFT code, r²SCAN relaxation (12 atoms, 144 k-points, 3 steps): 13 s on 16 vCPUs (Intel Xeon).", "Our DFT code, r²SCAN DFPT electron–phonon coupling with its ground state, Boltzmann resistivity and Eliashberg equations (12 atoms, 216 k-points, 8-point q-mesh, 4,096-point fine k- and q-mesh): 84 min on 60 vCPUs (Intel Xeon).", "Together these used 84 vCPU-hours."]}}